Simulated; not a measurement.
{"formula": "Tb2GeB2O8", "space_group": "Pbcn", "property": "band gap under pressure", "method": {"name": "r²SCAN, from cells of slightly less and more volume with the shape and atoms relaxed, at 0 K", "program": "our DFT code", "known_error": "In our tests of r²SCAN on nine mostly stiff crystals without moments, the gap's dE/d ln V was on average 1.0 eV from the measured one and its dE/dP 7 meV per GPa, though a soft crystal's error per GPa can be many times that; none of those tests used our PAW files with 4f in the core."}, "notes": ["With 4f held in the core, the band edges are those of the other electrons, and the real crystal may have a 4f level between them.", "The remaining notes are on the crystal's structure and ground state.", "Tb is calculated as trivalent, with its 4f electrons held in the core, so their moment and levels are left out. Its PAW file is pslibrary's, regenerated with an added f projector that was set by agreement with VASP.", "Tb's filled 4f level can really lie above the anions' bands, and narrow the gap greatly.", "The gap in r²SCAN is usually too narrow, unless a real 4f level lies inside it."], "caution": "Some of these results are doubtful; see the notes after them.", "structure": {"cell": {"a": 13.43, "b": 4.39, "c": 9.239}, "sites": [["Tb", "8d", 0.1401, 0.0413, 0.0256], ["Ge", "4c", 0, 0.5734, 0.25], ["B", "8d", 0.2002, 0.4698, 0.2971], ["O", "8d", 0.0043, 0.2034, 0.9033], ["O", "8d", 0.107, 0.3386, 0.2324], ["O", "8d", 0.1921, 0.4622, 0.4522], ["O", "8d", 0.2143, 0.2141, 0.7418]], "relaxed_in": "r²SCAN", "starting_structure": "a measured one from the Crystallography Open Database"}, "values": {"gap_slope_with_pressure_meV_per_GPa": 21.9, "gap_slope_with_log_volume_eV": -3.19, "least_direct_gap_slope_with_log_volume_eV": null, "hydrostatic_bulk_modulus_GPa": 146}, "ground_state": {"method": "r²SCAN", "program": "our DFT code", "energy_above_hull_meV_per_atom": 0, "band_gap_eV": 5.55, "magnetic_order_without_4f_moments": "none"}, "notes_on_the_results": {"notes": ["With 2% less and more volume (steps of 0.02 in ln V), and the shape and atoms relaxed, the pressure changes by +3.03 and −2.81 GPa, which is a bulk modulus of 146 GPa. Each 1% of volume changes a by 0.18%, b by 0.29% and c by 0.53%.", "The r²SCAN gap changes by +64 meV when squeezed and by −64 meV when stretched, so dE/d ln V is −3.19 eV and dE/dP is 21.9 meV per GPa.", "The least direct gap changes by +77 meV when squeezed and by −86 meV when stretched. Those make no single slope. The squeezed side alone gives a dE/d ln V of −3.87 eV and the stretched side −4.30, and neither counts as a result."]}, "run_times": {"this_property": ["Our DFT code, r²SCAN relaxation in a fixed cell, 6 runs (52 atoms, 72 k-points): from 31 s (5 steps) to 2.1 min (4 steps) on 16 vCPUs, summing to 7.9 min.", "Our DFT code, r²SCAN single point with band energies, 3 runs (52 atoms, bands at 24 k-points): from 21 s to 30 s (both of those: 16 k-points) on 16 vCPUs (Intel Xeon), summing to 78 s.", "Together these used 2.4 vCPU-hours."]}}